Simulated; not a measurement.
{"formula": "BeGeP2", "space_group": "I-42d", "property": "point defect", "of": {"defect": "Be on Ge's site"}, "method": {"name": "DD-RSH-CAM supercell at one k-point, with the atoms held where r²SCAN left them after a search in PBEsol, and corrected for its size", "program": "VASP 6.6.1, with our DFT code for the band gap and the permittivities, and pydefect 0.10.1 for the correction", "known_error": "This sort of defect wasn't checked systematically, but donors' levels deeper than 0.1 eV were 0.4 eV from measured ones on average, and anion vacancies' 0.2 eV."}, "notes": ["Charges from 0 to −2 were calculated, in a supercell of 48 atoms whose images lie 9.7 Å apart. There, at one mean-value k-point, away from Γ, VASP relaxed six defect structures with PBEsol, and then, with r²SCAN, the best at each charge that the defect held. A relaxation stops, often at its first step in the second functional, once it is predicted to gain under 4 meV more in the first or 8 meV in the second, and that gain is counted. One that runs out of steps may have up to 50 meV left. The size correction (after Kumagai and Oba) uses a static permittivity of 10.6 to 10.9 by axis.", "The remaining notes are on the crystal's structure and ground state.", "The gap in r²SCAN is typically 20 to 30% too narrow, by our tests."], "caution": "Some of these results are doubtful; see the notes after them.", "values": {"stable_charges": null, "transition_levels": null}, "structure": {"cell": {"a": 5.185, "c": 10.399}, "sites": [["Be", "4a", 0, 0, 0], ["Ge", "4b", 0, 0, 0.5], ["P", "8d", 0.2245, 0.25, 0.125]], "relaxed_in": "r²SCAN", "starting_structure": "a calculated one from the Materials Project"}, "ground_state": {"method": "r²SCAN", "program": "our DFT code", "energy_above_hull_meV_per_atom": 0, "magnetic_order": "none"}, "notes_on_the_results": {"notes": ["VASP then ran DD-RSH-CAM on three of the defect's structures and on the perfect cell, with the atoms held. Those are the states that were stable in r²SCAN or might become so, and the hybrid hasn't tested any other charge. The valence-band top is the perfect cell's highest level, moved by r²SCAN's step from its k-point to the true top, and the gap of 1.7 eV is DD-RSH-CAM's by our DFT code. DD-RSH-CAM's share of exact exchange falls from 100% at short range to 10% at long range, which is the inverse of the crystal's electronic permittivity, and is half way between at 0.4 Å.", "Its levels in DD-RSH-CAM aren't settled, since at a charge of 0 and −1 a carrier has a wide orbital, which in so small a cell gains up to 0.2 eV too much by exchange with itself.", "Counting from the valence-band top, the study from r²SCAN's energies, in HSE06's gap of 1.6 eV, has (0/−1) not settled; (−1/−2) at 0.26 eV. That puts (−1/−2) 1.36 eV below HSE06's conduction-band bottom.", "These further numbers aren't settled. By DD-RSH-CAM's own states, at 0, −1 and −2, (0/−1) lies 0.07 eV above the valence-band top, and (−1/−2) lies 0.51 eV above the valence-band top. The energy of so spread a hole depends on the cell. At its one k-point, the perfect crystal's highest filled level lies 0.57 eV below the valence-band top, and the hole gains up to 0.21 eV by exchange with itself."]}, "run_times": {"this_property": ["Our DFT code, r²SCAN DFPT permittivity and Born charges with their ground state (8 atoms, 147 k-points, further k-points of its own for the field's response): 22 s on 4 vCPUs (Intel Xeon 6975P-C).", "Our DFT code, RPA@r²SCAN dielectric matrix at one q-point with its ground state (8 atoms, 9 k-points, 1,255 empty bands, 150 eV screening cutoff): 27 s on 16 vCPUs (AMD EPYC).", "Our DFT code, DD-RSH-CAM single point (8 atoms, 147 k-points): 8.5 min on 16 vCPUs (AMD EPYC).", "Our DFT code, DD-RSH-CAM's screened stand-in single point with band energies (8 atoms, 147 k-points, bands at 1 k-point): 8.3 min on 16 vCPUs (AMD EPYC).", "Our DFT code, r²SCAN single point (8 atoms, 75 k-points): 6 s on 4 vCPUs (AMD EPYC).", "Our DFT code, HSE06 single point with band energies (8 atoms, 147 k-points, bands at 1 k-point): 7.2 min on 16 vCPUs (AMD EPYC).", "Our DFT code, r²SCAN single point with band energies (8 atoms, 147 k-points, bands at 4 k-points): 7 s on 4 vCPUs (AMD EPYC).", "Our DFT code, r²SCAN DFPT Γ-point phonons, permittivity and Born charges with their ground state (8 atoms, 147 k-points, further k-points of its own for the field's response): 70 s on 4 vCPUs (Intel Xeon Platinum 8488C).", "pydefect, finite-size charge corrections, 7 runs: 2 to 4 s each on 4 vCPUs (AMD EPYC), summing to 18 s.", "Its runs, timed or not, include those on the perfect crystal, and the semilocal search for the defect's structures."]}}